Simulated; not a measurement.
{"formula": "Na2TlUCl6", "space_group": "R3", "property": "Bader charges", "method": {"name": "r²SCAN+U (U = 1 eV on uranium), with Bader's analysis of the density", "program": "our DFT code", "known_error": "In our tests on over 100 crystals, our DFT code's and VASP's mean charges of an element differed by 0.01 e in the median, and by about 0.3 e at most, in perchlorates, where our DFT code's match a calculation with all the electrons."}, "notes": ["A Bader charge is not an oxidation state: in a salt it's usually smaller, and in an alloy it also counts how the atoms share the space.", "Our own script averages the atoms' charges, and gives any maximum of the density on a bond between two like atoms of a non-metal or metalloid to those atoms.", "The values leave out spin–orbit coupling.", "The remaining notes are on the crystal's structure and ground state.", "The ground state's moments on uranium are the spins alone, without the orbital moments that spin–orbit coupling brings. The real moments on uranium, and their order, may be quite different, or they may vanish.", "In our tests on UO₂, CeO₂ and CeF₃, the gap in r²SCAN+U was about 1 to 3 eV too narrow (against the measured gaps in Chen and Kaltsoyannis, J. Phys. Chem. C 126, 11426, 2022; Lukens et al., Chemical Science, 2023; and Itoh et al., Journal of Luminescence, 2009).", "With spin–orbit coupling a gap in r²SCAN+U is usually too narrow, so it needn't be nearer the real one than the gap without.", "r²SCAN+U can choose the wrong magnetic order, or give one to a crystal that really has none."], "caution": "The crystal's structure or ground state is in some doubt; see the notes after the results.", "structure": {"cell": {"a": 7.254, "c": 19.446}, "sites": [["Na", "3a", 0, 0, 0], ["Na", "3a", 0, 0, 0.4871], ["Tl", "3a", 0, 0, 0.2061], ["U", "3a", 0, 0, 0.686], ["Cl", "9b", 0.0118, 0.3468, 0.7521], ["Cl", "9b", 0.0203, 0.602, 0.2574]], "relaxed_in": "r²SCAN+U (U = 1 eV on uranium)", "starting_structure": "a calculated one from the Alexandria database"}, "values": {"mean_charges_e": {"Na": 0.89, "Tl": 0.77, "U": 2.14, "Cl": -0.78}, "mean_basin_volumes_Å3": {"Na": 9.5, "Tl": 33.4, "U": 22.6, "Cl": 35.9}}, "ground_state": {"method": "r²SCAN+U", "program": "our DFT code", "energy_above_hull_meV_per_atom": 43, "magnetic_order": "ferromagnetic", "kind_of_order_is_decided_in_this_method": false}, "notes_on_the_results": {"notes": ["The remaining notes are on the crystal's structure and ground state.", "The magnetic order is undecided, since the lowest states are too close to rank with confidence. The spins lie 7.3 Å or more apart and hardly couple, so they would be paramagnetic at all but the lowest temperatures."]}, "run_times": {"this_property": ["Our DFT code, r²SCAN+U single point with Bader charges (10 atoms, 150 k-points, spin-polarised): 21 s on 16 vCPUs (Intel Xeon)."]}}